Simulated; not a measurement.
{"formula": "GdOCl", "space_group": "P4/nmm", "property": "infrared spectrum", "method": {"name": "r²SCAN, from the harmonic vibrations at Γ and the Born charges, with those charges from Berry phases, and with the electronic permittivity in HSE06", "program": "dft", "known_error": "In our tests of r²SCAN on 200 measured infrared and Raman lines of 41 crystals, half of the frequencies were within 1.6% and nine in ten within 7%, soft ones worst, but no intensity was compared with a measurement; none of those tests was on a magnet."}, "notes": ["In our tests HSE06's electronic permittivity was 5% below the measured one in MnO, and 7 to 25% below PBEsol+U's in four oxides.", "By symmetry, the optical modes are 2A1g + B1g + 3Eg, seen in Raman spectra alone; and 2A2u + 2Eu, seen in infrared spectra alone.", "Only a few kinds of bond are examined in naming a mode's motion, so it may also stretch others.", "The lines are at their harmonic, transverse frequencies. Stability away from Γ wasn't calculated. Intensities are areas, averaged over directions and for a mole of the formula as it's written. A relative one has the largest as 100, and is null where symmetry forbids the line. Brackets give the direction of the field that is absorbed. Only the main shares of the kinetic energy are given.", "The remaining notes are on the crystal's structure and ground state.", "The gap in r²SCAN is typically 20 to 30% too narrow, by our tests.", "r²SCAN can choose the wrong magnetic order, or give one to a crystal that really has none."], "values": {"infrared_active_lines": 4, "strongest_line_cm-1": 343, "its_intensity_km_per_mol": 1134, "total_intensity_km_per_mol": 1732, "highest_polar_longitudinal_frequency_cm-1": 566, "lines": [{"frequency_cm-1": 103, "symmetry": "Eu (⊥ c)", "relative_intensity": 18, "raman_active": false, "kinetic_energy": "Cl 82%, Gd 18%"}, {"frequency_cm-1": 114, "symmetry": "Eg", "relative_intensity": null, "raman_active": true, "kinetic_energy": "Gd 100%"}, {"frequency_cm-1": 151, "symmetry": "A2u (∥ c)", "relative_intensity": 12, "raman_active": false, "kinetic_energy": "Cl 79%, Gd 20%"}, {"frequency_cm-1": 175, "symmetry": "A1g", "relative_intensity": null, "raman_active": true, "kinetic_energy": "Gd 86%"}, {"frequency_cm-1": 189, "symmetry": "Eg", "relative_intensity": null, "raman_active": true, "kinetic_energy": "Cl 100%"}, {"frequency_cm-1": 226, "symmetry": "A1g", "relative_intensity": null, "raman_active": true, "kinetic_energy": "Cl 86%"}, {"frequency_cm-1": 343, "symmetry": "Eu (⊥ c)", "relative_intensity": 100, "raman_active": false, "kinetic_energy": "O 92%", "motion": "stretches Gd–O"}, {"frequency_cm-1": 369, "symmetry": "B1g", "relative_intensity": null, "raman_active": true, "kinetic_energy": "O 100%", "motion": "stretches Gd–O"}, {"frequency_cm-1": 497, "symmetry": "Eg", "relative_intensity": null, "raman_active": true, "kinetic_energy": "O 100%", "motion": "stretches Gd–O"}, {"frequency_cm-1": 497, "symmetry": "A2u (∥ c)", "relative_intensity": 23, "raman_active": false, "kinetic_energy": "O 92%", "motion": "stretches Gd–O"}]}, "structure": {"origin_choice": 2, "cell": {"a": 3.935, "c": 6.759}, "sites": [["Gd", "2c", 0.25, 0.25, 0.1703], ["O", "2a", 0.75, 0.25, 0], ["Cl", "2c", 0.25, 0.25, 0.6303]], "relaxed_in": "r²SCAN", "starting_structure": "a calculated one from the Materials Project"}, "ground_state": {"method": "r²SCAN", "program": "dft", "energy_above_hull_meV_per_atom": 0, "magnetic_order": "antiferromagnetic"}, "notes_on_the_results": {"notes": ["The Born charges, as means over directions and each element's atoms, are 4.00 for Gd, −2.61 for O and −1.38 for Cl."]}, "run_times": {"this_property": ["r²SCAN finite-difference Γ-point phonons with their ground state (12 atoms, 50 k-points, spin-polarised): 44 s on 16 vCPUs (AMD EPYC).", "r²SCAN single point with Berry-phase polarisation, 8 runs (12 atoms, 72 k-points, spin-polarised): 12 to 37 s each on 4 vCPUs (AMD EPYC), summing to 3.2 min.", "r²SCAN single point with Berry-phase polarisation (12 atoms, 72 k-points, spin-polarised): 14 s on 16 vCPUs (AMD EPYC).", "HSE06 single point (12 atoms, 16 k-points, spin-polarised): 11 s on 16 vCPUs (AMD EPYC).", "HSE06 DFPT permittivity and Born charges with their ground state (12 atoms, 16 k-points, further k-points of its own for the field's response, spin-polarised): 2.5 min on 16 vCPUs (AMD EPYC).", "Together these used 72 vCPU-minutes."]}}